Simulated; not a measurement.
{"formula": "Sr2MnNbO6", "space_group": "I4/m", "property": "relaxed structure and formation energy", "method": {"name": "r²SCAN", "program": "dft", "known_error": "On oxides and halides in our tests, it missed measured formation enthalpies by 0.07 eV per atom and volumes by 1% on average. Its competing phases and elements may have used any of our builds. Put on one zero, their energies agreed within 0.13 meV per atom in nine of ten, but about one magnetic run in fifty ended in another state."}, "notes": ["A learned potential took the relaxation's first steps, and DFT finished it. No distortion of lower symmetry was looked for, except any that an order of spins or orbitals brings, so the crystal may be unstable against one.", "The hull is built from a list of measured and predicted phases of these elements, in the same method. Most of those were relaxed by a learned potential and then loosely by DFT, which in a few left the potential's cell as it was.", "In our tests the cohesive energies of 22 transition metals missed by 0.4 eV per atom on average, and a compound carries its elements' errors in proportion.", "A label such as O1 counts that element's sites, in the structure's order.", "The relaxed crystal is itself among the listed phases, one from the Materials Project.", "Without a U, r²SCAN can turn an insulating oxide or halide with moments into a metal.", "r²SCAN can give a metal moments that are too large, or that the real one lacks, and can choose the wrong order."], "caution": "Some of these results are doubtful; see the notes after them.", "structure": {"cell": {"a": 5.668, "c": 7.758}, "sites": [["Sr", "4d", 0, 0.5, 0.25], ["Mn", "2a", 0, 0, 0], ["Nb", "2b", 0, 0, 0.5], ["O", "4e", 0, 0, 0.2427], ["O", "8h", 0.2235, 0.2884, 0]], "relaxed_in": "r²SCAN", "before_relaxation": {"source": "a calculated one from the Materials Project", "space_group": "I4/m", "cell": {"a": 5.742, "c": 7.885}, "sites": [["Sr", "4d", 0, 0.5, 0.25], ["Mn", "2a", 0, 0, 0], ["Nb", "2b", 0, 0, 0.5], ["O", "4e", 0, 0, 0.243], ["O", "8h", 0.2167, 0.2962, 0]]}}, "values": {"formation_energy_eV_per_atom": -2.962, "energy_above_hull_meV_per_atom": 7, "cohesive_energy_eV_per_atom": 5.99, "band_gap_eV": 0.0, "states_at_fermi_level_per_eV_per_atom": 0.03, "unenhanced_sommerfeld_coefficient_mJ_per_K2_per_mol_of_atoms": 0.08, "density_g_per_cm3": 5.58, "volume_Å3_per_atom": 12.46, "magnetic_order": "antiferromagnetic", "kind_of_order_is_decided_in_this_method": true, "net_moment_μB_per_formula_unit": 0.0, "dimensions_of_bonding": 3, "is_polar": false, "nearest_neighbours_Å": {"Mn–O": 1.88, "Nb–O": 1.97, "Sr–O": 2.61}, "neighbours": {"Sr": "12 O (4 at 2.61, 4 at 2.83 and 4 at 2.98 Å) [SrO₁₂ cuboctahedron]", "Mn": "6 O (2 at 1.88 and 4 at 2.07 Å) [MnO₆ octahedron]", "Nb": "6 O (4 at 1.97 and 2 at 2.00 Å) [NbO₆ octahedron]", "O1": "1 Mn at 1.88 Å, 1 Nb at 2.00 Å (Mn–O–Nb 180°) and 4 Sr at 2.83 Å", "O2": "1 Nb at 1.97 Å, 1 Mn at 2.07 Å (Nb–O–Mn 165°) and 4 Sr (2 at 2.61 and 2 at 2.98 Å)"}, "shortest_distances_of_other_pairs_Å": {"Sr–Mn": 3.43, "Sr–Nb": 3.43, "Sr–Sr": 3.88, "Mn–Nb": 3.88}, "lowest_mixture_of_other_formulas": [{"formula": "Sr5Nb4O15", "space_group": "P-3c1", "share_of_atoms": 0.6, "formation_energy_eV_per_atom": -3.215, "structure_is_from": "the Materials Project"}, {"formula": "Sr2Mn2O5", "space_group": "Pbam", "share_of_atoms": 0.3, "formation_energy_eV_per_atom": -2.637, "structure_is_from": "the Materials Project"}, {"formula": "Mn3O4", "space_group": "I4_1/amd", "share_of_atoms": 0.058, "formation_energy_eV_per_atom": -2.083}, {"formula": "SrMnO3", "space_group": "P6_3/mmc", "share_of_atoms": 0.042, "formation_energy_eV_per_atom": -2.628, "structure_is_from": "the Materials Project"}], "energy_above_that_mixture_meV_per_atom": -11}, "notes_on_the_results": {"notes": ["The states at the Fermi level are averaged over about 0.1 eV. Its bands overlap so little that this average may be what gives it most of them, so they and the Sommerfeld coefficient are only rough.", "Through its 12 O, Sr shares faces with 6 Sr, 4 Mn and 4 Nb, and corners with 12 Sr. Through its 6 O, Mn shares faces with 8 Sr, and corners with 6 Nb. Through its 6 O, Nb shares faces with 8 Sr, and corners with 6 Mn.", "The formation energy is relative to fcc Sr (ferromagnetic in r²SCAN, unlike the real metal; the moments lower that metal by about 8 meV per Sr atom), antiferromagnetic δ-Mn (lower in r²SCAN than its usual form), bcc Nb and O₂ molecules.", "The crystal lies 7 meV per atom above another structure of this formula, one from the Materials Project in space group C2/m. That structure has a formation energy of −2.969 eV per atom and 12.5 Å³ per atom, and is listed with 10 atoms in its primitive cell. On its own mesh of k-points, that structure's gap is 0.6 eV in r²SCAN (a full calculation may find another magnetic order, and a gap that differs by about 1 eV).", "It has no gap, as the valence and conduction bands overlap, by at least 0.05 eV."]}, "run_times": {"relaxation_and_ground_state": ["The learned potential PET-OMat, first guess at the structure, which DFT may not use (10 atoms): 11 s on 4 vCPUs (AMD EPYC).", "r²SCAN single point, 4 runs (spin-polarised): from 8 s (10 atoms, 4×4×4 k-mesh) to 20 s (20 atoms, 72 k-points, light settings) on 4 vCPUs (AMD EPYC), summing to 48 s.", "r²SCAN single point, 5 runs (spin-polarised): from 10 s (20 atoms, 72 k-points, light settings) to 25 s (20 atoms, 360 k-points) on 16 vCPUs (AMD EPYC), summing to 75 s.", "r²SCAN relaxation (10 atoms, 7×7×7 k-mesh, spin-polarised, 6 steps): 15 s on 16 vCPUs (AMD EPYC).", "r²SCAN single point with band energies, 2 runs (20 atoms, 360 k-points, spin-polarised): 24 s (bands at 12 k-points) and 53 s (bands at 216 k-points) on 16 vCPUs (AMD EPYC).", "Together these used 48 vCPU-minutes."]}}